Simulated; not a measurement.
{"formula": "MgZn2Ga2", "space_group": "I4/mmm", "property": "plasma frequency and Fermi velocity", "method": {"name": "r²SCAN", "program": "The DFT code and BoltzTraP2 26.3.1", "known_error": "In our tests on 28 metals, its plasma frequencies missed the measured ones by 13% in the median and were mostly too high, most of all in the magnets Fe and FeSn, at 1.7 and 2.6 times the measured."}, "notes": ["BoltzTraP2 interpolated the bands from 525 irreducible k-points. The sums over the Fermi surface are at 300 K, without spin–orbit coupling. The plasma frequency is Drude's, unscreened. All electrons are taken to have one mean free path λ, which isn't calculated. Correlations that make electrons heavier are left out."], "structure": {"cell": {"a": 3.852, "c": 11.677}, "sites": [["Mg", "2a", 0, 0, 0], ["Zn", "4e", 0, 0, 0.3975], ["Ga", "4d", 0, 0.5, 0.25]], "relaxed_in": "r²SCAN", "starting_structure": "a calculated one from the Alexandria database"}, "values": {"plasma_frequency_eV": 7.4, "rms_fermi_velocity_1e5_m_per_s": 13.5, "resistivity_times_mean_free_path_1e-16_ohm_m2": 12.7, "lowest_plasma_frequency_eV": 4.28, "highest_plasma_frequency_eV": 8.55, "resistivity_times_mean_free_path_along_best_axis_1e-16_ohm_m2": 9.79, "resistivity_times_mean_free_path_along_worst_axis_1e-16_ohm_m2": 31.9}, "ground_state": {"method": "r²SCAN", "program": "dft", "energy_above_hull_meV_per_atom": 57, "magnetic_order": "none"}, "notes_on_the_results": {"notes": ["The plasma frequency is 8.55 eV in the ab plane and 4.28 along c, with a root mean square of 7.40. On their own k-mesh, these sums have 0.20 states per eV and atom at the Fermi level.", "The resistivity times λ is 9.79 × 10⁻¹⁶ Ω m² in the ab plane and 31.9 along c, with a harmonic mean of 12.7."]}, "run_times": {"this_property": ["r²SCAN single point with band energies, 4 runs (5 atoms, 512 k-points): from 8 s (bands at 87 k-points) to 16 s (bands at 320 k-points) on 4 vCPUs (AMD EPYC), summing to 51 s.", "r²SCAN single point with band energies (5 atoms, 512 k-points, bands at 525 k-points): 7 s on 16 vCPUs (AMD EPYC).", "BoltzTraP2, band interpolation and Boltzmann transport, 3 runs (5 atoms, 4 bands): from 9 s (525 irreducible k-points) to 10 s (210 irreducible k-points) on 4 vCPUs (AMD EPYC), summing to 29 s.", "Together these used 7.2 vCPU-minutes."]}}